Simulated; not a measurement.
{"formula": "SrMg2O3", "space_group": "Immm", "property": "spin–orbit splittings at the band edges", "method": {"name": "r²SCAN with spin–orbit coupling", "program": "dft", "known_error": "In our tests on 11 semiconductors with no atom heavier than tellurium, r²SCAN's split-off energies were typically 5% under the measured ones (in Carrier and Wei, arXiv:cond-mat/0403409), while its gaps are usually too narrow, and its spin splittings have had only one test against measurement (Sakano et al., arXiv:1205.3005)."}, "notes": ["The bands, and so the gap, were made self-consistent with spin–orbit coupling, with no atom moved.", "The crystal has an inversion, which with time reversal keeps every level twofold, so no band's spins are split.", "The remaining notes are on the crystal's structure and ground state.", "The gap in r²SCAN is typically 20 to 30% too narrow, by our tests."], "structure": {"cell": {"a": 3.354, "b": 4.139, "c": 10.55}, "sites": [["Sr", "2a", 0, 0, 0], ["Mg", "4i", 0, 0, 0.3104], ["O", "2c", 0.5, 0.5, 0], ["O", "4j", 0.5, 0, 0.2014]], "relaxed_in": "r²SCAN", "starting_structure": "a calculated one from the Open Quantum Materials Database"}, "values": {"r²SCAN_gap_without_the_coupling_eV": 4.09, "r²SCAN_gap_with_the_coupling_eV": 4.09, "valence_top_at": "Γ", "conduction_bottom_at": "Γ", "valence_spin_splitting_meV": 0, "valence_spin_splitting_coefficient_α_eV_Å": 0, "conduction_spin_splitting_meV": 0, "conduction_spin_splitting_coefficient_α_eV_Å": 0}, "ground_state": {"method": "r²SCAN", "program": "dft", "energy_above_hull_meV_per_atom": 70, "magnetic_order": "none"}, "notes_on_the_results": {"notes": ["Without the coupling, neither edge is a threefold level that lies clear of the other bands, so no split-off energy is given.", "The remaining notes are on the crystal's structure and ground state.", "The crystal's relaxation began in space group Pmmn with 12 atoms in the primitive cell, and ended within 0.03 Å of the higher symmetry of space group Immm."]}, "run_times": {"this_property": ["r²SCAN+SOC single point with band energies (6 atoms, 144 k-points, with a search for the band edges over many further k-points): 12 s on 16 vCPUs (AMD EPYC)."]}}